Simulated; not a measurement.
{"formula": "Cs2PbYbCl6", "space_group": "Fm-3m", "property": "band gap", "method": {"name": "HSE06, without phonons or spin–orbit coupling, but for the values that name the coupling", "program": "dft", "known_error": "In our tests on two compounds of divalent ytterbium, HSE06's gap without spin–orbit coupling was 0.3 and 0.85 eV narrower than the measured one."}, "notes": ["The change that spin–orbit coupling makes to the gap is from HSE06 made self-consistent with it.", "HSE06 puts ytterbium's filled 4f levels too high, so a gap that starts from them is too narrow, and far too narrow with the coupling.", "The remaining notes are on the crystal's structure and ground state.", "r²SCAN binds trivalent Yb too weakly, by about 0.6 eV for each Yb atom beyond its usual error, and divalent YbCl₂ by 0.4, in our tests against measurement.", "r²SCAN puts ytterbium's filled 4f states too high, so the real gap may be much wider than r²SCAN's."], "values": {"band_gap_eV": 2.51, "gap_type": "direct", "valence_top_at": "L", "conduction_bottom_at": "L", "least_direct_gap_eV": 2.51, "band_gap_with_spin_orbit_eV": 1.2, "least_direct_gap_with_spin_orbit_eV": 1.2}, "structure": {"cell": {"a": 11.003}, "sites": [["Cs", "8c", 0.25, 0.25, 0.25], ["Pb", "4a", 0, 0, 0], ["Yb", "4b", 0.5, 0.5, 0.5], ["Cl", "24e", 0.2576, 0, 0]], "relaxed_in": "r²SCAN+rVV10", "starting_structure": "a calculated one from the Open Quantum Materials Database"}, "ground_state": {"method": "r²SCAN+rVV10", "program": "dft", "energy_above_hull_meV_per_atom": 26, "band_gap_eV": 0.65, "band_gap_with_spin_orbit_eV": 0.0, "magnetic_order": "none"}, "notes_on_the_results": {"notes": ["The remaining notes are on the crystal's structure and ground state.", "Spin–orbit coupling takes the ground state's density of states at the Fermi level from 0.00 to 1.86 per eV per atom."]}, "run_times": {"this_property": ["HSE06 single point (10 atoms, 4×4×4 k-mesh): 34 s on 16 vCPUs (Intel Xeon).", "HSE06 single point with band energies (10 atoms, 3×3×3 k-mesh, bands at 3 k-points): 52 s on 16 vCPUs (Intel Xeon).", "HSE06+SOC single point (10 atoms, 4×4×4 k-mesh): 5.4 min on 16 vCPUs (Intel Xeon).", "Together these used 1.8 vCPU-hours."]}}